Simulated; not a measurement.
{"formula": "MnRh2", "space_group": "Pnma", "property": "electric field gradients and quadrupole couplings", "method": {"name": "r²SCAN", "program": "dft", "known_error": "In our tests on 74 crystals, none a known magnet or with a U, 83 quadrupole couplings lay typically 10% from the measured ones, but small ones can be far off, and in four salts with nearly degenerate d orbitals Fe's Mössbauer splittings were mostly 1.6 to 3 times too large."}, "notes": ["The gradients are for atoms at rest. Vzz is the tensor's principal value of largest size. A coupling is the size of eQVzz/h, for the isotope's tabulated quadrupole moment Q (Stone, IAEA, INDC(NDS)-0833, 2021). A site's number counts its element's sites in the structure's order.", "The gradients are those of the magnetic state, whose order, uneven filling of the orbitals or slight distortion can give a site a gradient or an asymmetry that the structure's symmetry forbids. Where it makes a site's atoms differ, the largest is given. An NQR line leaves out the hyperfine field of that order, which would split it.", "The remaining notes are on the crystal's structure and ground state.", "r²SCAN can give a metal moments that are too large, or that the real one lacks, and can choose the wrong order.", "r²SCAN's large moments on Mn made several metals' volumes over 5% too large in our tests."], "caution": "Some of these results are doubtful; see the notes after them.", "values": {"sites": {"Mn": {"Vzz_1e21_V_per_m2": 0.69, "asymmetry": 0.94, "Vzz_axis": "at 61° to its shortest bond (to Rh)", "isotope": "55Mn", "quadrupole_coupling_size_MHz": 5.47, "highest_NQR_line_MHz": 1.46}, "Rh1": {"Vzz_1e21_V_per_m2": -2.88, "asymmetry": 0.25}, "Rh2": {"Vzz_1e21_V_per_m2": -3.39, "asymmetry": 0.69}}}, "structure": {"cell": {"a": 5.351, "b": 3.848, "c": 7.991}, "sites": [["Mn", "4c", 0.1324, 0.25, 0.0892], ["Rh", "4c", 0.1158, 0.25, 0.7538], ["Rh", "4c", 0.1322, 0.25, 0.4174]], "relaxed_in": "r²SCAN", "starting_structure": "a calculated one from the Alexandria database"}, "ground_state": {"method": "r²SCAN", "program": "dft", "energy_above_hull_meV_per_atom": 18, "magnetic_order": "antiferromagnetic"}, "notes_on_the_results": {"notes": ["By Löwdin's projections, Mn's d orbitals hold 5.51 electrons, and dxy + dx²−y² − (dxz + dyz)/2 − dz² is +0.01, with z along the axis of Vzz. These counts move charge from anions to cations, so they compare only between sites with like neighbours, and to about 0.03 electron. A positive imbalance makes Vzz more positive, but uneven p orbitals, which aren't counted, often outweigh it.", "At Rh1 and Rh2, a coarser mesh of k-points may change the gradient by up to a quarter, or by 0.04 × 10²¹ V/m² where it is small.", "Where the asymmetry is near 1, Vzz's sign and axis say little."]}, "run_times": {"this_property": ["r²SCAN single point with electric field gradients, 2 runs (12 atoms, spin-polarised): 54 s (550 k-points) and 3.1 min (1,170 k-points) on 16 vCPUs.", "r²SCAN single point (12 atoms, 550 k-points, spin-polarised): 2.1 min on 16 vCPUs (Intel Xeon).", "Together these used 98 vCPU-minutes."]}}